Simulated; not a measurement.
{"formula": "CsAg5Te3", "space_group": "P4_2/mnm", "property": "relaxed structure and ground state", "method": {"name": "r²SCAN+rVV10", "program": "dft", "spin_orbit_shift_from": {"band gap": "r²SCAN+rVV10+SOC", "formation energy": "r²SCAN+rVV10+SOC"}, "in_general": "The crystal is relaxed with density functional theory in a plane-wave PAW code, using r²SCAN+rVV10, with spin. That is r²SCAN, a meta-GGA functional, with the nonlocal rVV10 term for dispersion forces. DFT starts from a learned potential's guess (PET-MAD or PET-OMat) where that lies near the starting structure, and from the starting structure too where the guess goes far. A few collinear magnetic orders are tried wherever a moment survives, and the relaxation keeps the starting symmetry unless such an order lowers it. All this is at 0 K, for perfectly ordered crystals, without zero-point energy, spin–orbit coupling or a Hubbard U."}, "caution": "Some of these results are doubtful; see the notes after them.", "structure": {"cell": {"a": 14.619, "c": 4.547}, "sites": [["Cs", "4f", 0.1114, 0.1114, 0], ["Ag", "4g", 0.1802, 0.8198, 0], ["Ag", "8i", 0.0143, 0.3977, 0], ["Ag", "8i", 0.211, 0.415, 0], ["Te", "4f", 0.3998, 0.3998, 0], ["Te", "8i", 0.1765, 0.6146, 0]], "relaxed_in": "r²SCAN+rVV10", "starting_structure": "a measured one from the Crystallography Open Database", "before_relaxation": {"space_group": "P4_2/mnm", "cell": {"a": 14.672, "c": 4.601}, "sites": [["Cs", "4f", 0.1133, 0.1133, 0], ["Ag", "4g", 0.1762, 0.8238, 0], ["Ag", "8i", 0.0177, 0.3955, 0], ["Ag", "8i", 0.2142, 0.4184, 0], ["Te", "4f", 0.4003, 0.4003, 0], ["Te", "8i", 0.1721, 0.6154, 0]]}}, "values": {"volume_Å3_per_atom": 26.99, "density_g_per_cm3": 7.21, "formation_energy_eV_per_atom": -0.35, "cohesive_energy_eV_per_atom": 3.03, "band_gap_eV": 0.17, "least_direct_gap_eV": 0.17, "formation_energy_with_spin_orbit_eV_per_atom": -0.345, "band_gap_with_spin_orbit_eV": 0.08, "magnetic_order": "none"}, "measured": ["Measured at an unlisted temperature: a = 14.672 Å and c = 4.601 Å (Li et al., Journal of Alloys and Compounds, 1995; COD 1509919). The relaxed volume is 1.9% smaller. In the measured cell, the relaxed fractional coordinates put every atom within 0.09 Å of its measured place."], "notes_on_the_results": {"notes": ["Relaxed CsAg₅Te₃: space group P4_2/mnm, 36 atoms in the primitive cell, 26.99 Å³ per atom, 7.21 g/cm³", "Neighbours: Cs has 8 Te (4 at 3.84 and 4 at 3.85 Å) [CsTe₈ cube]. Ag1 has 4 Te (2 at 2.81 and 2 at 3.00 Å) and 4 Ag at 3.10 Å [AgTe₄ tetrahedron, angles 92 to 114°]. Ag2 has 3 Te (1 at 2.80 and 2 at 2.91 Å) and 8 Ag at 2.89 to 3.13 Å. Ag3 has 4 Te (1 at 2.77, 1 at 2.96 and 2 at 2.99 Å) and 5 Ag (1 at 2.89, 2 at 3.10 and 2 at 3.13 Å) [AgTe₄ tetrahedron, angles 99 to 116°]. Te1 has 4 Ag (2 at 2.77 and 2 at 2.81 Å) and 4 Cs at 3.84 Å [TeAg₄Cs₄ square antiprism]. Te2 has 7 Ag at 2.80 to 3.00 Å and 2 Cs at 3.85 Å.", "Formation energy: −0.350 eV per atom, from bcc Cs (space group Im-3m), fcc Ag (space group Fm-3m) and trigonal Te (space group P3_121).", "Magnetism: no moments survive from a start with parallel spins.", "Band gap (r²SCAN+rVV10): 0.17 eV, direct, at Γ.", "Band gap in r²SCAN+rVV10, with spin–orbit coupling: 0.08 eV, against 0.17 eV without it. The edges weren't searched for, so the gap with it may be narrower. With it the gap is direct, or nearly so. The gaps alone don't show whether the coupling has inverted the bands.", "In r²SCAN+rVV10 the coupling raises the formation energy by 0.005 eV per atom, to −0.345."], "on_the_method": {"caveats": ["The edges weren't searched for, so the gap with spin–orbit coupling may be narrower. With it the gap is direct, or nearly so."]}}, "run_times": {"this_calculation": ["The learned potential PET-MAD, first guess at the structure, which DFT may not use (36 atoms): 12 s on 4 vCPUs (AMD EPYC).", "r²SCAN+rVV10 single point, 4 runs (36 atoms): from 13 s (12 k-points, spin-polarised, light settings) to 26 s (48 k-points) on 16 vCPUs (AMD EPYC), summing to 73 s.", "r²SCAN+rVV10 single point, 2 runs (36 atoms, 12 k-points): 18 s (light settings) and 25 s on 4 vCPUs (AMD EPYC).", "r²SCAN+rVV10 relaxation (36 atoms, 20 k-points, 5 steps): 26 s on 16 vCPUs (AMD EPYC).", "r²SCAN+rVV10 single point with band energies, 2 runs (36 atoms, 32 k-points): 22 s (bands at 3 k-points) and 37 s (bands at 33 k-points) on 16 vCPUs (AMD EPYC).", "r²SCAN+rVV10+SOC single point with band energies (36 atoms, 12 k-points, bands at 8 k-points): 52 s on 16 vCPUs (AMD EPYC).", "Together these used 60 vCPU-minutes."]}}